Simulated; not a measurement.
{"formula": "SrRuF5", "space_group": "C2/c", "property": "Bader charges", "method": {"name": "r²SCAN, with Bader's analysis of the density", "program": "our DFT code", "known_error": "In our tests on over 100 crystals, our DFT code's and VASP's mean charges of an element differed by 0.01 e in the median, and by about 0.3 e at most, in perchlorates, where our DFT code's match a calculation with all the electrons."}, "notes": ["A Bader charge is not an oxidation state: in a salt it's usually smaller, and in an alloy it also counts how the atoms share the space.", "Our own script averages the atoms' charges, and gives any maximum of the density on a bond between two like atoms of a non-metal or metalloid to those atoms.", "The remaining notes are on the crystal's structure and ground state.", "r²SCAN can choose the wrong magnetic order, or give one to a crystal that really has none."], "caution": "The crystal's structure or ground state is in some doubt; see the notes after the results.", "values": {"mean_charges_e": {"Sr": 1.75, "Ru": 1.84, "F": -0.72}, "mean_basin_volumes_Å3": {"Sr": 16.9, "Ru": 12.8, "F": 16.4}}, "structure": {"cell": {"a": 9.497, "b": 6.801, "c": 7.944, "beta": 114.76}, "sites": [["Sr", "4e", 0, 0.4532, 0.25], ["Ru", "4a", 0, 0, 0], ["F", "4e", 0, 0.0842, 0.25], ["F", "8f", 0.0108, 0.2898, 0.9712], ["F", "8f", 0.2261, 0.0187, 0.6158]], "relaxed_in": "r²SCAN", "starting_structure": "a calculated one from the Alexandria database"}, "ground_state": {"method": "r²SCAN", "program": "our DFT code", "energy_above_hull_meV_per_atom": 51, "magnetic_order": "antiferromagnetic"}, "notes_on_the_results": {"notes": ["The basins leave out 4% of the cell, where the density is under 0.001 electrons per bohr³.", "The remaining notes are on the crystal's structure and ground state.", "Without a U, the gap in r²SCAN of a compound with moments on an open d shell can be several times too narrow.", "The ground state leaves out spin–orbit coupling, which is strong on Ru, and can change or remove the moments, and with them the order and any gap."]}, "run_times": {"this_property": ["Our DFT code, r²SCAN single point with Bader charges (14 atoms, 189 k-points, spin-polarised): 60 s on 16 vCPUs (AMD EPYC)."]}}